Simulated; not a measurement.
{"formula": "CsRbCaBr4", "space_group": "I4mm", "property": "refractive index and optical absorption", "method": {"name": "r²SCAN+rVV10 by independent particles, moved to HSE06's gap, without excitons, local fields, phonons or spin–orbit coupling", "program": "dft", "known_error": "In our tests on 54 crystals with direct gaps over 1.2 eV, it missed the refractive index measured below the gap by 3% on average, while Abbe numbers were about a quarter too high, and absorption near the edge was often only half the measured."}, "notes": ["The onsets rest on HSE06's gap, which is too narrow in such halides, and leave out excitons, which lower a real edge and so take back part of that error. In our tests on five, that gap lay from 1.5 eV under the measured edge of absorption to 0.3 above it.", "The remaining notes are on the crystal's structure and ground state.", "The gap of a halide in r²SCAN+rVV10 is typically 25 to 35% too narrow, by our tests."], "caution": "Some of these results are doubtful; see the notes after them.", "structure": {"cell": {"a": 5.592, "c": 17.548}, "sites": [["Cs", "2a", 0, 0, 0], ["Rb", "2a", 0, 0, 0.281], ["Ca", "2a", 0, 0, 0.64], ["Br", "2a", 0, 0, 0.4761], ["Br", "2a", 0, 0, 0.8027], ["Br", "4b", 0, 0.5, 0.1441]], "relaxed_in": "r²SCAN+rVV10", "starting_structure": "a calculated one from the Alexandria database"}, "values": {"refractive_index_at_long_wavelengths": 1.67, "electronic_permittivity": 2.79, "refractive_index_at_589_nm": 1.7, "refractive_index_at_589_nm_by_polarisation": {"across c": 1.69, "along c": 1.7}, "birefringence_at_long_wavelengths": 0.007, "birefringence_at_589_nm": 0.007, "abbe_number": 35, "onset_of_direct_absorption_at_1_per_μm_eV": 5.63, "onset_above_band_gap_eV": 0.17, "onset_of_direct_absorption_at_10_per_μm_eV": 6.38, "direct_absorption_at_589_nm_per_μm": 0, "efficiency_of_an_ideal_solar_cell_0.5_μm_thick_by_direct_absorption_percent": 0.0}, "ground_state": {"method": "r²SCAN+rVV10", "program": "dft", "energy_above_hull_meV_per_atom": 27, "magnetic_order": "none"}, "notes_on_the_results": {"notes": ["Every transition is moved up by 0.61 eV, which makes the least direct gap 5.60 eV, as in HSE06. The band gap in HSE06 is 5.46 eV, and without phonons nothing is absorbed between the two.", "The transition across r²SCAN+rVV10's least direct gap, at Γ, is allowed: its Kane energy 2|p|²/m is 6.10 eV, as a mean over polarisations (5.9 across c and 6.5 along c). That is summed over the 3 transitions within about 0.03 eV of the lowest.", "The polarisations' onsets lie close together: their spread, from where one reaches 1 per μm to where all do, is 0.02 eV.", "Up to 13 eV, the mean ε₂, smoothed by 0.1 eV, has peaks of 3.7 at 6.9 eV and 3.7 at 9.4 eV.", "Spin–orbit coupling, which is left out, narrows the band gap by 0.06 eV, and may move the onsets by as much."]}, "run_times": {"this_property": ["HSE06 single point with band energies (7 atoms, 32 k-points, bands at 3 k-points): 7 s on 16 vCPUs (AMD EPYC).", "r²SCAN+rVV10 single point with independent-particle optics (7 atoms, 75 k-points, 80 bands, k·p interpolation between the k-points): 32 s on 4 vCPUs (Intel Xeon).", "r²SCAN+rVV10 single point with independent-particle optics (7 atoms, 75 k-points, 1 k-point for the optics, 30 empty bands): 28 s on 4 vCPUs (Intel Xeon).", "Together these used 5.9 vCPU-minutes."]}}